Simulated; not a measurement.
{"formula": "Ni8GaGe2", "space_group": "Immm", "property": "relaxed structure and formation energy", "method": {"name": "r²SCAN", "program": "dft", "known_error": "On alloys and other crystals with few anions or none in our tests, it missed measured formation enthalpies by 0.05 eV per atom and volumes by 1.5% on average. Its competing phases and elements may have used any of our builds. Put on one zero, their energies agreed within 0.13 meV per atom in nine of ten, but about one magnetic run in fifty ended in another state."}, "notes": ["A learned potential took the relaxation's first steps, and DFT finished it. No distortion of lower symmetry was looked for, except any that an order of spins or orbitals brings, so the crystal may be unstable against one.", "The hull is built from a list of measured and predicted phases of these elements, in the same method. Most of those were relaxed by a learned potential and then loosely by DFT, which in a few left the potential's cell as it was.", "In our tests the cohesive energies of 22 transition metals missed by 0.4 eV per atom on average, and a compound carries its elements' errors in proportion.", "The states at the Fermi level are averaged over about 0.1 eV.", "A label such as Ni1 counts that element's sites, in the structure's order.", "The formation energy is relative to ferromagnetic fcc Ni, α-Ga and diamond Ge.", "Our list of phases has no other structure of this formula, so none was compared."], "structure": {"cell": {"a": 3.676, "b": 6.378, "c": 10.859}, "sites": [["Ni", "4g", 0, 0.287, 0], ["Ni", "4i", 0, 0, 0.1538], ["Ni", "8l", 0, 0.2326, 0.3367], ["Ga", "2b", 0, 0.5, 0.5], ["Ge", "4j", 0.5, 0, 0.3207]], "relaxed_in": "r²SCAN", "before_relaxation": {"source": "a calculated one from the Alexandria database", "space_group": "Immm", "cell": {"a": 3.726, "b": 6.457, "c": 10.966}, "sites": [["Ni", "4g", 0, 0.2891, 0], ["Ni", "4i", 0, 0, 0.1531], ["Ni", "8l", 0, 0.2311, 0.3374], ["Ga", "2b", 0, 0.5, 0.5], ["Ge", "4j", 0.5, 0, 0.3193]]}}, "values": {"formation_energy_eV_per_atom": -0.222, "energy_above_hull_meV_per_atom": 46, "cohesive_energy_eV_per_atom": 4.57, "band_gap_eV": 0.0, "states_at_fermi_level_per_eV_per_atom": 0.51, "unenhanced_sommerfeld_coefficient_mJ_per_K2_per_mol_of_atoms": 1.19, "density_g_per_cm3": 8.93, "volume_Å3_per_atom": 11.57, "magnetic_order": "none", "dimensions_of_bonding": 3, "is_polar": false, "nearest_neighbours_Å": {"Ni–Ge": 2.37, "Ni–Ga": 2.46, "Ni–Ni": 2.48}, "neighbours": {"Ni1": "2 Ge at 2.37 Å, 7 Ni (2 at 2.48, 4 at 2.56 and 1 at 2.72 Å) and 2 Ga at 2.59 Å", "Ni2": "8 Ni (4 at 2.48 and 4 at 2.51 Å), 2 Ga at 2.48 Å and 2 Ge at 2.58 Å [cuboctahedron]", "Ni3": "3 Ge (2 at 2.37 and 1 at 2.41 Å), 1 Ga at 2.46 Å and 8 Ni (7 at 2.48 to 2.64 and 1 at 2.97 Å)", "Ga": "12 Ni (4 at 2.46, 4 at 2.48 and 4 at 2.59 Å) [cuboctahedron]", "Ge": "10 Ni (6 at 2.37, 2 at 2.41 and 2 at 2.58 Å)"}, "shortest_distances_of_other_pairs_Å": {"Ga–Ge": 3.48, "Ga–Ga": 3.68, "Ge–Ge": 3.68}, "lowest_mixture_of_other_formulas": [{"formula": "Ni15GaGe4", "space_group": "P4/mmm", "share_of_atoms": 0.455, "formation_energy_eV_per_atom": -0.252, "structure_is_from": "Alexandria"}, {"formula": "Ni3Ge", "space_group": "Pm-3m", "share_of_atoms": 0.364, "formation_energy_eV_per_atom": -0.244, "structure_is_from": "the Materials Project"}, {"formula": "Ni5Ga3", "space_group": "Cmmm", "share_of_atoms": 0.182, "formation_energy_eV_per_atom": -0.359, "structure_is_from": "the Materials Project"}], "energy_above_that_mixture_meV_per_atom": 46}, "notes_on_the_results": {"notes": ["The relaxed crystal is itself among the listed phases, one from Alexandria.", "No lower state came from starting with parallel or opposed spins."]}, "run_times": {"relaxation_and_ground_state": ["The learned potential PET-OMat, first guess at the structure, which DFT may not use (11 atoms): 9 s on 4 vCPUs (AMD EPYC).", "r²SCAN single point, 9 runs (11 atoms): from 13 s (288 k-points, light settings) to 81 s (800 k-points) on 4 vCPUs (Intel Xeon), summing to 4.8 min.", "r²SCAN single point, 4 runs (spin-polarised, light settings): from 18 s (22 atoms, 120 k-points) to 35 s (22 atoms, 144 k-points) on 16 vCPUs (Intel Xeon), summing to 99 s.", "r²SCAN relaxation, 2 runs (11 atoms, 5 steps): 13 s (300 k-points) and 23 s (800 k-points) on 16 vCPUs (Intel Xeon).", "r²SCAN single point with band energies (11 atoms, 432 k-points, bands at 287 k-points): 25 s on 16 vCPUs (Intel Xeon).", "Together these used 62 vCPU-minutes."]}}